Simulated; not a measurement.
{"formula": "YSeF", "space_group": "P2_1/m", "property": "lattice thermal conductivity", "of": {"temperature_K": 300}, "method": {"name": "the phonons' Boltzmann equation with three-phonon, four-phonon and isotope scattering, and wave-like tunnelling between branches, on forces from r²SCAN", "program": "The DFT code, phono3py 4.13 and FourPhonon 1.3, with our own scripts for the force constants", "known_error": "In our test of r²SCAN near 300 K on 44 crystals that are bonded in three dimensions, it lay typically 13% above single crystals' measured values and 50% above polycrystals', and one in ten was off by a factor of 2."}, "notes": ["The crystal is taken as perfectly ordered, and any mixing of its elements on one kind of site, as in a solid solution, would usually lower the conductivity, and greatly if their masses differ widely.", "The conductivity is a mean over directions, for the perfect lattice as it is at 0 K, whether or not that survives to this temperature.", "The force constants were fitted to the forces in 70 randomly displaced supercells, with Born charges found by perturbation theory with r²SCAN.", "The strongest bonds set the cubic forces' share, which says little of a loosely held atom.", "The carriers' medians are weighted by the heat that each mode carries, and that of the free path needn't be the product of the other two. These medians follow whichever modes still carry the heat, so more scattering can raise them.", "Branches are counted from the lowest at each wavevector.", "The phonons' mesh has 325 wavevectors, and a listed mode's share of the heat is that of all its equivalent wavevectors together. The modes nearest Γ also stand for the longer waves that the mesh misses, so their shares, and those of the lowest frequencies, depend on the mesh.", "Tunnelling between branches is in the conductivity, and is left out of the shares of the heat and of the medians.", "An element's sites are numbered in the order in which the structure lists them.", "Wavevectors q are in the reciprocal axes of the conventional cell.", "The remaining notes are on the crystal's structure and ground state.", "The gap in r²SCAN is typically 20 to 30% too narrow, by our tests."], "structure": {"cell": {"a": 9.982, "b": 4.086, "c": 13.033, "beta": 104.73}, "sites": [["Y", "2e", 0.0389, 0.25, 0.3799], ["Y", "2e", 0.377, 0.25, 0.8864], ["Y", "2e", 0.5443, 0.25, 0.3726], ["Y", "2e", 0.8831, 0.25, 0.8609], ["Se", "2e", 0.1602, 0.25, 0.9885], ["Se", "2e", 0.3289, 0.25, 0.4819], ["Se", "2e", 0.5868, 0.25, 0.7708], ["Se", "2e", 0.7579, 0.25, 0.2642], ["F", "2e", 0.0859, 0.25, 0.2062], ["F", "2e", 0.5503, 0.25, 0.0444], ["F", "2e", 0.9128, 0.25, 0.6935], ["F", "2e", 1.0189, 0.25, 0.5501]], "relaxed_in": "r²SCAN", "starting_structure": "a calculated one from the Materials Project"}, "values": {"conductivity_W_per_m_K": 2.7, "conductivity_by_axis_W_per_m_K": {"a": 2.1, "b": 3.7, "c": 2.2}, "principal_conductivities_W_per_m_K": [2.0, 2.4, 3.7], "isotopically_pure_conductivity_W_per_m_K": 2.7, "conductivity_in_100_nm_grains_W_per_m_K": 2.0, "conductivity_by_axis_within_one_100_nm_grain_W_per_m_K": {"a": 1.5, "b": 3.0, "c": 1.6}, "frequency_below_which_heat_is_carried_in_100_nm_grains_cm-1": {"50%": 52, "90%": 151}, "percent_of_heat_by_the_lowest_three_branches_in_100_nm_grains": 53, "lattice_thermal_diffusivity_mm2_per_s": 1.5, "isochoric_heat_capacity_MJ_per_m3_K": 1.77, "heat_carriers": {"median_free_path_nm": 28, "median_speed_km_per_s": 2.0, "median_lifetime_ps": 12, "percent_of_heat_capacity_that_carries_half_the_heat": 0.88}, "frequency_below_which_heat_is_carried_cm-1": {"50%": 42, "90%": 130}, "percent_of_heat_by_frequency_cm-1": {"0 to 20": 16, "20 to 40": 32, "40 to 60": 23, "60 to 80": 10, "80 to 100": 4, "100 to 120": 3, "120 to 140": 3, "140 to 160": 3, "160 to 180": 1, "over 180": 5}, "percent_of_heat_by_branch": {"1": 27, "2": 21, "3": 17, "4": 4, "5": 4, "6": 3, "7 to 72": 23}, "modes_that_carry_the_most_heat": [{"branch": 3, "at": "q = (1/5, 0, 0)", "equivalent_wavevectors": 2, "frequency_cm-1": 35, "speed_km_per_s": 5.0, "lifetime_ps": 25, "percent_of_heat": 2.8}, {"branch": 1, "at": "q = (1/5, 0, 0)", "equivalent_wavevectors": 2, "frequency_cm-1": 13, "speed_km_per_s": 1.8, "lifetime_ps": 160, "percent_of_heat": 2.3}, {"branch": 3, "at": "q = (0, 0, 1/5)", "equivalent_wavevectors": 2, "frequency_cm-1": 25, "speed_km_per_s": 4.6, "lifetime_ps": 32, "percent_of_heat": 2.1}, {"branch": 1, "at": "q = (0, 1/13, 1/5)", "equivalent_wavevectors": 4, "frequency_cm-1": 19, "speed_km_per_s": 2.5, "lifetime_ps": 48, "percent_of_heat": 2.1}, {"branch": 1, "at": "q = (0, 1/13, 0)", "equivalent_wavevectors": 2, "frequency_cm-1": 12, "speed_km_per_s": 2.0, "lifetime_ps": 130, "percent_of_heat": 2.1}, {"branch": 3, "at": "q = (1/5, 1/13, 0)", "equivalent_wavevectors": 4, "frequency_cm-1": 42, "speed_km_per_s": 4.2, "lifetime_ps": 16, "percent_of_heat": 2.0}, {"branch": 1, "at": "q = (1/5, 1/13, −1/5)", "equivalent_wavevectors": 4, "frequency_cm-1": 24, "speed_km_per_s": 2.9, "lifetime_ps": 35, "percent_of_heat": 2.0}, {"branch": 2, "at": "q = (1/5, 0, 0)", "equivalent_wavevectors": 2, "frequency_cm-1": 16, "speed_km_per_s": 2.9, "lifetime_ps": 46, "percent_of_heat": 1.7}], "heat_capacity_weighted_anharmonic_linewidth_percent_of_frequency": 3.6, "cubic_forces_at_classical_thermal_displacements_percent_of_harmonic": 17, "four_phonon_percent_of_heat_carrying_phonons_scattering": 12, "tunnelling_percent_of_conductivity": 15}, "ground_state": {"method": "r²SCAN", "program": "dft", "energy_above_hull_meV_per_atom": 12, "magnetic_order": "none"}, "notes_on_the_results": {"notes": ["The direction of the lowest principal value lies 31° from a.", "The conductivity would be 14% higher without four-phonon scattering, and 1% lower in the relaxation-time approximation.", "Our own correction for the longest sound waves, which phono3py's mesh samples poorly, gives 12% of the conductivity.", "The grains' walls are taken to scatter every phonon. The conductivity in grains includes 0.41 W/(m K) of tunnelling, which was calculated again with the walls' scattering added to the modes' widths. The values by axis within one grain include tunnelling.", "Tunnelling isn't calculated again for the mean values without four-phonon scattering and with one isotope of each element, but is held at 0.40 W/(m K).", "By the fitted force constants, the lowest optical mode at Γ is 41 cm⁻¹, moving the atoms mostly along b, with 58% of its kinetic energy on Y (22% on Y1 and 17% on Y4), 32% on Se (10% on Se1) and 11% on F; and the lowest mode of the waves that double the cell, at q = (1/2, 0, 0), is 28 cm⁻¹, moving the atoms mostly along b, with 52% of its kinetic energy on Se (19% on Se2 and 19% on Se3) and 43% on Y (23% on Y3 and 19% on Y2). Under 40 cm⁻¹ the fit can be off by tens of cm⁻¹, and can hide a weak instability. A mode can be low because its atoms are heavy, so these shares needn't show which atom is held most loosely.", "A separate calculation of its harmonic spectrum, by frozen waves, found no imaginary mode at its own wavevectors."]}, "run_times": {"this_property": ["Drawing of randomly displaced supercells: 2 s on 4 vCPUs (AMD EPYC).", "r²SCAN single point, 64 runs: from 9 s (120 atoms, 1 k-point) to 29 s (120 atoms, 3 k-points) on 16 vCPUs (AMD EPYC), summing to 18 min.", "r²SCAN single point, 10 runs (72 atoms, 2 k-points): 20 to 38 s each on 4 vCPUs, summing to 5.1 min.", "r²SCAN DFPT permittivity and Born charges with their ground state (24 atoms, 36 k-points, further k-points of its own for the field's response): 75 s on 16 vCPUs (AMD EPYC).", "phono3py and FourPhonon, phonon Boltzmann transport with three-phonon scattering and randomly sampled four-phonon processes, after a fit of force constants to given forces (24 atoms, 325 three-phonon q-points): 10 min on 16 vCPUs (AMD EPYC).", "Together these used 8.2 vCPU-hours."]}}